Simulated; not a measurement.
{"formula": "Cd6PdO8", "space_group": "Fm-3m", "property": "band gap", "method": {"name": "HSE06, without phonons or spin–orbit coupling, but for the values that name the coupling", "program": "dft", "known_error": "We have no test on such crystals, and in our tests on nine compounds of Pd, Pt or Ir without moments, none an oxide, fluoride or chloride, HSE06 missed the measured gap by 0.3 eV on average, either way."}, "structure": {"cell": {"a": 9.314}, "sites": [["Cd", "24d", 0, 0.25, 0.25], ["Pd", "4a", 0, 0, 0], ["O", "8c", 0.25, 0.25, 0.25], ["O", "24e", 0.217, 0, 0]], "relaxed_in": "r²SCAN", "starting_structure": "a calculated one, made by putting other elements into a structure from the Materials Project or the Crystallography Open Database and relaxing it with the learned potential PET-OMat"}, "values": {"band_gap_eV": 1.52, "gap_type": "direct", "valence_top_at": "Γ", "conduction_bottom_at": "Γ", "least_direct_gap_eV": 1.52, "band_gap_with_spin_orbit_eV": 1.48}, "ground_state": {"method": "r²SCAN", "program": "dft", "energy_above_hull_meV_per_atom": 0, "band_gap_eV": 0.57, "magnetic_order": "none"}, "notes_on_the_results": {"notes": ["The gap with spin–orbit coupling is HSE06's, less the 0.04 eV that the coupling takes from the gap in r²SCAN on this structure."]}, "run_times": {"this_property": ["HSE06 single point (15 atoms, 4×4×4 k-mesh): 16 s on 16 vCPUs (AMD EPYC).", "r²SCAN+SOC single point with band energies (15 atoms, 4×4×4 k-mesh, with a search for the band edges over many further k-points): 8 s on 16 vCPUs (AMD EPYC).", "Together these used 6.4 vCPU-minutes.", "Of these, the runs added for a study of the band edges with spin–orbit coupling (methods run: r²SCAN+SOC) used 2.1 vCPU-minutes.", "A calculation may also rest on runs that weren't added for it."]}}